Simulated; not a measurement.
{"formula": "Ca2MgZn4Ge3", "space_group": "P-4m2", "property": "optical response and colour of a metal", "method": {"name": "r²SCAN", "program": "dft", "known_error": "In our tests on 21 metals, its reflectance near 633 nm missed the measured one by 4 percentage points in the median, but by 19 to 28 in copper, TiN and AuAl₂, and in an earlier test by 38 in VN."}, "notes": ["The spectrum is that of independent particles, without local fields or spin–orbit coupling. The free electrons' damping isn't calculated, but taken as 0.1 eV. The transitions between bands are smeared by 0.1 eV, and their lifetimes, which would smooth peaks and dips, are left out.", "A reflectance is a flat surface's at normal incidence, and the colour is that of its mirror reflection in daylight. They and ε are means over polarisations. The film is free-standing and has that mean ε, and the sunlight is AM1.5G. The sphere is far smaller than the wavelength, and a value for a range is a mean over photon energy.", "The lowest plasmon is taken as the first energy at which ε₁ rises through zero with an ε₂ under 2, or under 5 if that zero is sharp. The strongest peak of energy loss can lie far higher. Over 8 eV ε₁ often grazes zero, so the plasmon can be many eV wide, and another zero could have counted. Its energy hasn't been tested against measurement."], "structure": {"cell": {"a": 4.171, "c": 11.083}, "sites": [["Ca", "2g", 0, 0.5, 0.2636], ["Mg", "1a", 0, 0, 0], ["Zn", "1c", 0.5, 0.5, 0.5], ["Zn", "1d", 0, 0, 0.5], ["Zn", "2g", 0, 0.5, 0.8552], ["Ge", "1b", 0.5, 0.5, 0], ["Ge", "2g", 0, 0.5, 0.6352]], "relaxed_in": "r²SCAN", "starting_structure": "a calculated one from the Alexandria database"}, "values": {"unscreened_plasma_energy_of_free_electrons_eV": 3.65, "least_unscreened_plasma_energy_over_polarisations_eV": 1.54, "polarisation_of_plasmon_and_onset": "across c", "lowest_plasmon_eV": 13.66, "interband_onset_eV": null, "reflectance_percent": {"450 nm": 52, "550 nm": 51, "633 nm": 51, "650 nm": 51}, "permittivity_at_633_nm": {"ε1": 8.1, "ε2": 23}, "interband_ε2": {"0.5 eV": 14, "0.75 eV": 11, "1 eV": 19, "1.25 eV": 20, "1.5 eV": 21, "2 eV": 23, "3 eV": 21, "5 eV": 6.3}, "colour_CIELAB": {"L*": 77, "a*": 0, "b*": -1, "C*": 1}, "sunlight_absorbed_by_an_opaque_piece_percent": 47, "daylight_through_a_10_nm_film_percent": 20, "width_of_hyperbolic_range_eV": 0.54, "absorption_of_a_small_sphere_in_water_um2_per_um3": {"400 to 700 nm": 10, "700 to 1350 nm": 5.7}, "mean_interband_ε2_from_800_to_2500_nm": 17}, "ground_state": {"method": "r²SCAN", "program": "dft", "energy_above_hull_meV_per_atom": 54, "magnetic_order": "none"}, "notes_on_the_results": {"notes": ["The free electrons' plasma energy is 3.65 eV (4.3 across c and 1.5 along c). The plasmon is given for light polarised across c, where the crystal conducts best. That polarisation's ε₁ first rises through zero at 1.05 eV, but with an ε₂ of 8.5 that is too damped to count as a plasmon. The lowest zero that is sharp, or has little loss, is the plasmon at 13.66 eV.", "Up to 8 eV, the mean ε₂ of the transitions between bands has a local peak of 23 at 1.9 eV. For light polarised across c, the ε₂ of the transitions between bands is already over 1 at 0.3 eV, the lowest energy that is looked at, so no onset is given. A clear window, in which it stays under 1 just above the plasmon, is looked for only where the plasmon lies under 5 eV.", "At 633 nm, by axis, ε is 9.9 + 19i across c and 4.5 + 32i along c. Depending on the polarisation, it reflects 48% across c and 59% along c, a contrast of 11 points.", "Between 0.5 and 5 eV, a small sphere of it in water absorbs with its most prominent peak at 1.00 eV, where its cross-section for each volume is 8.7 μm² per μm³ and ε is −2.4 + 8.4i for the polarisation that absorbs most. By 5 eV that cross-section has risen further, to 78. The sphere's plasmon needs ε₁ near −3.5 and a small ε₂.", "From 0.34 eV to 0.88 eV the crystal is hyperbolic: ε₁ is negative for one polarisation and positive for another, and in both larger in size than ε₂. The loss matters least at 0.52 eV, where ε is −62 + 27i across c and 34 + 12i along c. Its lower end is set by the positive ε₁, and just beyond it ε is 18 + 19i along c. Its upper end is set by the negative ε₁, and just beyond it ε is −9.4 + 9.4i across c."]}, "run_times": {"this_property": ["r²SCAN single point with independent-particle optics (10 atoms, 324 k-points, 162-point k-mesh for the optics, 127 bands, k·p interpolation between the k-points): 85 s on 4 vCPUs (AMD EPYC)."]}}